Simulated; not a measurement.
{"formula": "BiTaO4", "space_group": "Pnna", "property": "the electronic and static permittivities, Born charges and optical vibrations at Γ", "method": {"name": "the dielectric response, starting from the crystal as relaxed in revPBE", "program": "our DFT code", "run_in": "revPBE", "as_run": ["Our DFT code calculated the response to a field and the vibrations at Γ by perturbation theory in revPBE, for the relaxed crystal."], "by_quantity": ["birefringence: revPBE, of the electrons alone, at long wavelengths; in size", "refractive index: revPBE, of the electrons alone, at long wavelengths"], "in_general": "Perturbation theory gives the electronic permittivity and, except in most magnets, the Born charges. Where it can't take the ground state's functional, another stands in. Harmonic vibrations give the ions' part. Against measurements, r²SCAN's electronic permittivity was typically 5% off (HSE06's 2%), at worst 31% high or 66% low, and the top frequency 3%. Across 120 crystals, r²SCAN's static permittivity was typically 4% off below 20, and 21% above. Our DFT code gives the electrons' response and force constants. A repeat uses VASP. Our own scripts take slopes where runs give only forces or Berry phases, impose symmetry and sum rules, find the modes, and apply Gonze and Lee's formulas."}, "notes": ["Our DFT code calculated the response to a field and the vibrations at Γ by perturbation theory in revPBE, for the relaxed crystal."], "structure": {"cell": {"a": 5.789, "b": 12, "c": 5.085}, "sites": [["Bi", "4c", 0.25, 0, 0.2119], ["Ta", "4d", 0.6349, 0.25, 0.25], ["O", "8e", 0.0831, 0.0977, 0.907], ["O", "8e", 0.1508, 0.6985, 0.005]], "relaxed_in": "revPBE", "starting_structure": "a measured one from the Crystallography Open Database"}, "values": {"electronic_permittivity": 5.61, "static_permittivity": 49.9, "refractive_index": 2.368, "birefringence": 0.064, "lowest_optical_vibration_at_Γ_in_cm⁻¹": 27, "highest_vibration_at_Γ_without_the_longitudinal_shift_in_cm⁻¹": 852, "highest_vibration_at_Γ_with_the_longitudinal_shift_in_cm⁻¹": 852}, "notes_on_the_results": {"notes": ["Electronic permittivity ε∞, with the ions held: 5.59 along a, 5.76 along b and 5.46 along c, with a mean of 5.61. Well below the gap and above the vibrations, the mean gives a refractive index of 2.368, and the birefringence is 0.064.", "Born charges in e, as means over directions: Bi +4.31 (principal values +3.68, +4.23 and +5.03), Ta +7.40, O1 −2.84 (principal values −4.67, −2.85 and −1.01), O2 −3.01 (principal values −5.61, −2.15 and −1.29).", "Static permittivity, with the ions free and the cell held: 28.0 along a, 92.5 along b and 29.1 along c, with a mean of 49.9. Of the 44.3 that the ions add to the mean, 13.7 comes from the vibration at 90 cm⁻¹ (kinetic energy 49% O, 34% Bi and 18% Ta) and 8.26 from that at 41 cm⁻¹ (80% Bi and 19% O). The polar vibrations' mean frequency, weighted by what each adds and taken over inverse squares, is 78 cm⁻¹.", "Optical vibrations at Γ, without the longitudinal shift, run from 27 to 852 cm⁻¹, and number 69. The lowest one's kinetic energy is 68% Bi, 22% Ta and 11% O, and the highest one's 99% O. With the field that a long polar wave brings, the polar vibrations reach 727 cm⁻¹ at most, so the highest frequency is still the 852 of one that isn't polar."]}, "run_times": {"this_calculation": ["Our DFT code, revPBE DFPT Γ-point phonons, permittivity and Born charges with their ground state (24 atoms, 24 k-points, 6×6×6 k-mesh for the field's response in a reduced basis): 5.8 min on 16 vCPUs (Intel Xeon)."]}}